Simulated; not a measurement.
{"property": "migration barrier, by several methods", "host": "InGaZnO4", "host_structure": "ordered crystalline", "defect": "interstitial B", "charge": 3, "unpaired_electrons": 0, "definition": "The highest point of the lowest path that was found on which the guest can travel without end in at least one direction, counted from the defect's lowest form (a form is a relaxed local minimum), at a fixed charge and spin. As for diffusion in equilibrium, the path needn't pass through that form, though a guest that starts there has to get out of it first. The guest may take a host atom's site while that atom stays beside it (within 3.3 Å for the lowest form, unless the path has a lower one, and about 4.6 Å on the way, or 0.3 Å more in the larger cell). It leaves out the energy to form the defect, and any trapping at others. That path is r²SCAN's, for travel along [0 1 0]. A rough first look in r²SCAN tried the charges +3, +1 and −1, and set aside +1 and −1, for which it had no lowest form that held its carriers. This one was taken as the only one left. It needn't be the stable one at a given Fermi level.", "in_every_method": "The structures are r²SCAN's, in fixed supercells on the host's r²SCAN lattice, and the other methods' values are at those. A method shares the doubts of those that it builds on. There is no zero-point, thermal or spin–orbit term, and the two functionals have no added dispersion term. The values are for supercells with no spin polarisation, and a state with opposite moments on two parts of the defect can be lower. A charged cell has a uniform background, and no correction, which would nearly cancel in a barrier.", "check_against_measurements": "The only measured barriers of interstitials in oxides were of H, Li and He in TiO₂, SnO₂ and In₂O₃. The methods agreed far better with each other than with those. The search can miss a lower form or path, which no later method would mend, and a measured barrier can include trapping or be along a harder direction.", "methods": [{"method": "r²SCAN", "program": "dft", "how": "Plane-wave PAW DFT, on the host's r²SCAN lattice, with the supercell fixed and all atoms free. Forms were relaxed from many starts and joined by climbing-image elastic bands, in r²SCAN at 420 eV, in 84 sites with one mean-value k-point. The search then went on from its low forms and hops in 252 sites with one mean-value k-point. In all it took 198 relaxations and 197 bands in r²SCAN. r²SCAN's barrier is from single points on the deciding structures, at 520 eV with 2×2×2 k-points. Those runs were made earlier, and aren't among the times below.", "known_error": "It missed 5 measured barriers in oxides by 0.42 eV on average (at worst 1.16 too low).", "barrier_eV": 1.33}, {"method": "HSE06", "program": "dft", "how": "r²SCAN's value, plus the change from r²SCAN to HSE06 in self-consistent single points, in 84 sites at 520 eV with one mean-value k-point.", "known_error": "It missed 5 measured barriers in oxides by 0.44 eV on average (at worst 1.17 too low).", "barrier_eV": 1.3}, {"method": "RPA+ on r²SCAN's orbitals", "program": "dft", "how": "r²SCAN's value, plus the change from r²SCAN to exact exchange with random-phase correlation and a local short-range correction, evaluated once on r²SCAN's orbitals. That is for the whole cell of 84 sites at 500 eV, without the cores' correlation, at the one k-point (½, ½, 0).", "known_error": "It missed 5 measured barriers in oxides by 0.47 eV on average (at worst 1.16 too low). Another k-point moved its change by up to 0.24 eV in a test with a small gap, and by 0.03 or less in four others.", "barrier_eV": 1.35, "each_run_with_its_scf": ["16.4 minutes on 32 vCPUs, with 21 GiB", "20.0 minutes on 32 vCPUs, with 21 GiB"]}, {"method": "RPA+ on HSE06's orbitals", "program": "dft", "how": "HSE06's value, plus the change from HSE06 to exact exchange with random-phase correlation and a local short-range correction, evaluated once on HSE06's orbitals. That is for the whole cell of 84 sites at 500 eV, without the cores' correlation, at the one k-point (½, ½, 0).", "known_error": "It missed 5 measured barriers in oxides by 0.47 eV on average (at worst 1.16 too low). Other k-points moved its change by up to 0.05 eV in five hops in Si and Ge.", "barrier_eV": 1.35, "each_run_with_its_scf": ["24.2 minutes on 32 vCPUs, with 36 GiB", "23.1 minutes on 32 vCPUs, with 36 GiB"]}, {"method": "CCSD(T) embedded in RPA+", "program": "dft", "how": "The value in RPA+ on HSE06's orbitals, plus the change when coupled cluster with singles, doubles and perturbative triples replaces it for a region around the defect, in the same cell and at the same k-point. It keeps about 8 to 11 virtual natural orbitals for each occupied one, with an MP2 correction for more. The rest of the crystal stays in RPA+.", "known_error": "It missed 5 measured barriers in oxides by 0.46 eV on average (at worst 1.13 too low). A larger region or more virtual orbitals moved it by up to 0.03 eV in five simple closed-shell hops.", "why_null": "It wasn't run, since a region of whole shells, with all the nearest neighbours of the atoms that change, would have over about 48 occupied orbitals, the limit that was set for these machines' memory.", "barrier_eV": null}], "structures": {"about": "r²SCAN's places in the smaller cell, in Å, of the atoms near the change, at the minimum and then at the saddle, where like atoms are paired by nearness. The saddle needn't lie beside the minimum, so the arrows needn't show a single hop, and an atom's periodic image may be nearer to the guest than the place that is shown.", "unit_cell_ang": [[5.758, 0.0, 0.0], [0.0, 3.296, 0.0], [-2.003, 0.0, 8.598]], "supercell_ang": [[3.755, 0.0, 8.598], [-5.758, 9.887, 0.0], [-5.758, -9.887, 0.0]], "atoms": ["B 0.00 0.00 0.00 → -1.08 1.34 0.02", "O -0.54 0.00 1.29 → -0.90 0.60 1.22", "O -2.53 3.34 -0.50 → -1.94 2.50 -0.14", "O 0.31 1.22 -0.57 → 0.12 1.48 -0.71", "O 0.31 -1.22 -0.57 → 0.28 -1.55 -0.70", "Ga -2.55 0.00 1.36 → -2.69 0.01 1.50", "Ga -2.54 3.31 1.44 → -2.46 3.21 1.65", "Zn 0.40 1.83 1.58 → 0.52 1.83 1.77", "O -2.49 0.00 -0.57 → -2.45 0.04 -0.55", "Zn 0.40 -1.83 1.58 → 0.31 -1.66 1.24", "In -3.49 1.67 -1.51 → -3.50 1.61 -1.61", "In -0.69 3.37 -1.68 → -0.58 3.32 -1.82", "In -3.52 4.97 -1.65 → -3.60 5.12 -1.88", "In -0.67 0.00 -2.42 → -0.61 -0.13 -2.20", "O -3.44 1.64 1.58 → -3.56 1.65 1.76", "O -0.69 3.35 1.71 → -0.57 3.42 1.95", "O -1.66 1.79 -2.69 → -1.66 1.70 -2.71", "O -2.37 0.00 3.41 → -2.44 -0.03 3.51", "Ga -0.66 0.00 4.10 → -0.69 0.00 4.11", "O -3.48 4.95 1.61 → -3.37 4.81 1.42", "O -1.64 5.02 -2.66 → -1.64 4.93 -2.62", "O 0.18 1.62 3.64 → 0.21 1.60 3.76", "O -4.45 3.27 -2.73 → -4.38 3.27 -2.67", "O 0.18 -1.62 3.64 → 0.15 -1.53 3.45", "O 1.42 0.00 -2.84 → 1.44 0.04 -2.80", "O 3.20 0.00 -0.59 → 3.18 0.04 -0.57", "O 0.34 4.92 -0.65 → 0.34 4.91 -0.70", "O 2.33 1.61 1.68 → 2.39 1.61 1.71", "O 2.33 -1.61 1.68 → 2.29 -1.64 1.61"]}, "run_times": ["r²SCAN single point, in the DFT code, 2 runs (85 atoms): 10 to 12 s each on 16 vCPUs (AMD EPYC).", "HSE06 single point, in the DFT code, 2 runs (85 atoms): 40 to 58 s each on 16 vCPUs (AMD EPYC).", "RPA+ single point on r²SCAN's orbitals, in the DFT code, 2 runs (85 atoms): 985 to 1,203 s each on 32 vCPUs (AMD EPYC).", "RPA+ single point on HSE06's orbitals, in the DFT code, 2 runs (85 atoms): 1,386 to 1,455 s each on 32 vCPUs (AMD EPYC)."]}